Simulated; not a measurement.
{"material": "amorphous Ca₀.₆Si₀.₄O₁.₄ on GaN", "family": "amorphous insulators on GaN and silicon carbide", "design": {"channel": "GaN", "host": "Ca", "guest": "Si", "share": 0.4, "nitrogen": 0}, "what": "one periodic stack of amorphous Ca₀.₆Si₀.₄O₁.₄ and GaN(0001), with two interfaces", "formula": "Ca30Ga120H18N120O79Si20", "method": "Quenched from the melt with the learned potential PET-MAD, and partly relaxed in r²SCAN with the channel's inner planes held. The barriers use this stack's line-up, HSE06 edges for the channel, and dielectric-dependent PBE0 edges for the vibrating glass. The channel is two mirrored halves, whose backs are capped with hydrogen and face each other across a gap.", "check_against_measurements": {"summary": "Barriers for holes were compared with 18 photoemission values from three groups, mostly of simple oxides on GaN. A change of insulator within one group's values was 0.63 eV off, against 1.03 eV for predicting no change, but among the metal oxides alone it was hardly better than predicting no change. Barriers for electrons failed the same check (1.6 eV off, no better than no change), and oxynitrides, the interface's own dipole and the other properties are unchecked.", "properties": {"barrier for holes": {"bar": "missed, with an error in a change of 0.63 eV, where 0.5 was allowed and predicting no change gives 1.03", "least_change_taken_as_resolved": "0.65 eV"}}, "failed": {"barrier for electrons": "an error in a change of 1.63 eV, against a bar of 0.50 and 1.60 for predicting no change"}}, "known_limit": "Against 12 measured cases on GaN and SiC, ten of this method's conduction edges were within about 0.8 eV, as often high as low. MgO's was about 3 eV too low, and that of an oxide of Al and Ti 1.5 eV too high. So a change in the barrier for electrons between insulators was no better than predicting none.", "caveats": ["By our own rule, a cell is partly crystallised if its cations' strongest Bragg peak is over half a perfect crystal's. Glassy ones have 0.15 to 0.4 of it, and some lie between.", "The hybrid's gaps of these glasses can miss those of real films by about 2 eV either way. Silica's is 9.9 eV against a measured 8.9 (Afanas'ev and Stesmans, 2000), and MgO's barriers on GaN are 2.3 eV for holes and 0.1 for electrons, against a measured 1.2 and 2.8 (Supardan and colleagues, 2019)."], "quench_ps": 13.8, "partly_crystallised": false, "strongest_bragg_peak_of_the_cations": 0.172, "barriers_ev": {"electrons": 2.992, "holes": 0.629}, "r2scan_gap_at_one_k_point_ev": 1.595, "largest_force_left_ev_angstrom": 0.14, "structure_from_learned_potential": {"lattice_angstrom": [[9.567, 5.524, 0.0], [-9.567, 5.524, 0.0], [0.0, 0.0, 48.16]], "sites_fractional": [["Ga", 0.9993, 0.4995, 0.5827], ["Ga", 0.1713, 0.831, 0.5835], ["Ga", 0.0038, 0.0011, 0.586], ["Ga", 0.174, 0.3353, 0.5831], ["Ga", 0.3356, 0.6651, 0.5782], ["Ga", 0.3376, 0.1659, 0.5868], ["Ga", 0.5036, 0.5017, 0.58], ["Ga", 0.6698, 0.8348, 0.5822], ["Ga", 0.4982, 0.9957, 0.5809], ["Ga", 0.6651, 0.3312, 0.5802], ["Ga", 0.8321, 0.6639, 0.5819], ["Ga", 0.836, 0.1685, 0.5839], ["N", 0.1661, 0.6627, 0.5687], ["N", 0.3324, 0.9992, 0.5694], ["N", 0.1704, 0.1663, 0.5711], ["N", 0.3371, 0.4999, 0.5677], ["N", 0.5034, 0.8316, 0.5679], ["N", 0.4993, 0.3334, 0.5692], ["N", 0.6691, 0.6679, 0.5681], ["N", 0.8379, 0.0029, 0.5707], ["N", 0.6669, 0.1623, 0.5689], ["N", 0.8342, 0.4999, 0.5684], ["N", 0.0029, 0.8325, 0.5714], ["N", 0.005, 0.3343, 0.5703], ["Ga", 0.1655, 0.6662, 0.5282], ["Ga", 0.3327, 0.0005, 0.5291], ["Ga", 0.1675, 0.1661, 0.53], ["Ga", 0.3334, 0.4992, 0.5276], ["Ga", 0.5013, 0.8337, 0.5278], ["Ga", 0.4989, 0.3323, 0.5286], ["Ga", 0.6671, 0.667, 0.528], ["Ga", 0.8349, 0.0011, 0.5295], ["Ga", 0.6671, 0.1657, 0.5285], ["Ga", 0.8337, 0.5004, 0.5283], ["Ga", 0.0008, 0.834, 0.5297], ["Ga", 0.0008, 0.3334, 0.5293], ["N", 0.0, 0.5, 0.5154], ["N", 0.1667, 0.8333, 0.5154], ["N", 0.0, 0.0, 0.5154], ["N", 0.1667, 0.3333, 0.5154], ["N", 0.3333, 0.6667, 0.5154], ["N", 0.3333, 0.1667, 0.5154], ["N", 0.5, 0.5, 0.5154], ["N", 0.6667, 0.8333, 0.5154], ["N", 0.5, 0.0, 0.5154], ["N", 0.6667, 0.3333, 0.5154], ["N", 0.8333, 0.6667, 0.5154], ["N", 0.8333, 0.1667, 0.5154], ["Ga", 0.0, 0.5, 0.4747], ["Ga", 0.1667, 0.8333, 0.4747], ["Ga", 0.0, 0.0, 0.4747], ["Ga", 0.1667, 0.3333, 0.4747], ["Ga", 0.3333, 0.6667, 0.4747], ["Ga", 0.3333, 0.1667, 0.4747], ["Ga", 0.5, 0.5, 0.4747], ["Ga", 0.6667, 0.8333, 0.4747], ["Ga", 0.5, 0.0, 0.4747], ["Ga", 0.6667, 0.3333, 0.4747], ["Ga", 0.8333, 0.6667, 0.4747], ["Ga", 0.8333, 0.1667, 0.4747], ["N", 0.1667, 0.6667, 0.4614], ["N", 0.3333, 1.0, 0.4614], ["N", 0.1667, 0.1667, 0.4614], ["N", 0.3333, 0.5, 0.4614], ["N", 0.5, 0.8333, 0.4614], ["N", 0.5, 0.3333, 0.4614], ["N", 0.6667, 0.6667, 0.4614], ["N", 0.8333, 1.0, 0.4614], ["N", 0.6667, 0.1667, 0.4614], ["N", 0.8333, 0.5, 0.4614], ["N", 0.0, 0.8333, 0.4614], ["N", 1.0, 0.3333, 0.4614], ["Ga", 0.1667, 0.6667, 0.4208], ["Ga", 0.3333, 1.0, 0.4208], ["Ga", 0.1667, 0.1667, 0.4208], ["Ga", 0.3333, 0.5, 0.4208], ["Ga", 0.5, 0.8333, 0.4208], ["Ga", 0.5, 0.3333, 0.4208], ["Ga", 0.6667, 0.6667, 0.4208], ["Ga", 0.8333, 1.0, 0.4208], ["Ga", 0.6667, 0.1667, 0.4208], ["Ga", 0.8333, 0.5, 0.4208], ["Ga", 0.0, 0.8333, 0.4208], ["Ga", 1.0, 0.3333, 0.4208], ["N", 0.0, 0.5, 0.4075], ["N", 0.1667, 0.8333, 0.4075], ["N", 0.0, 0.0, 0.4075], ["N", 0.1667, 0.3333, 0.4075], ["N", 0.3333, 0.6667, 0.4075], ["N", 0.3333, 0.1667, 0.4075], ["N", 0.5, 0.5, 0.4075], ["N", 0.6667, 0.8333, 0.4075], ["N", 0.5, 0.0, 0.4075], ["N", 0.6667, 0.3333, 0.4075], ["N", 0.8333, 0.6667, 0.4075], ["N", 0.8333, 0.1667, 0.4075], ["Ga", 0.0, 0.5, 0.3669], ["Ga", 0.1667, 0.8333, 0.3669], ["Ga", 0.0, 0.0, 0.3669], ["Ga", 0.1667, 0.3333, 0.3669], ["Ga", 0.3333, 0.6667, 0.3669], ["Ga", 0.3333, 0.1667, 0.3669], ["Ga", 0.5, 0.5, 0.3669], ["Ga", 0.6667, 0.8333, 0.3669], ["Ga", 0.5, 0.0, 0.3669], ["Ga", 0.6667, 0.3333, 0.3669], ["Ga", 0.8333, 0.6667, 0.3669], ["Ga", 0.8333, 0.1667, 0.3669], ["N", 0.1667, 0.6667, 0.3536], ["N", 0.3333, 1.0, 0.3536], ["N", 0.1667, 0.1667, 0.3536], ["N", 0.3333, 0.5, 0.3536], ["N", 0.5, 0.8333, 0.3536], ["N", 0.5, 0.3333, 0.3536], ["N", 0.6667, 0.6667, 0.3536], ["N", 0.8333, 1.0, 0.3536], ["N", 0.6667, 0.1667, 0.3536], ["N", 0.8333, 0.5, 0.3536], ["N", 0.0, 0.8333, 0.3536], ["N", 1.0, 0.3333, 0.3536], ["H", 0.3333, 1.0, 0.3324], ["H", 0.1667, 0.1667, 0.3324], ["H", 0.3333, 0.5, 0.3324], ["H", 0.5, 0.8333, 0.3324], ["H", 0.6667, 0.6667, 0.3324], ["H", 0.6667, 0.1667, 0.3324], ["H", 0.8333, 0.5, 0.3324], ["H", 0.0, 0.8333, 0.3324], ["H", 1.0, 0.3333, 0.3324], ["Ga", 0.0152, 0.4902, 0.9976], ["Ga", 0.1646, 0.8318, 0.9994], ["Ga", 0.0025, 0.005, 0.9978], ["Ga", 0.1836, 0.3415, 0.9985], ["Ga", 0.3333, 0.6732, 0.0078], ["Ga", 0.3346, 0.1679, 0.0073], ["Ga", 0.48, 0.4874, 0.9996], ["Ga", 0.6699, 0.8328, 0.001], ["Ga", 0.5044, 0.0056, 0.9989], ["Ga", 0.6672, 0.334, 0.9969], ["Ga", 0.8365, 0.6703, 0.9945], ["Ga", 0.8328, 0.1652, 0.0035], ["N", 0.1639, 0.6658, 0.0144], ["N", 0.3364, 0.0001, 0.0129], ["N", 0.1689, 0.1695, 0.014], ["N", 0.3329, 0.5088, 0.0162], ["N", 0.5032, 0.8384, 0.0135], ["N", 0.5019, 0.3359, 0.014], ["N", 0.6594, 0.657, 0.0102], ["N", 0.835, 0.9974, 0.0143], ["N", 0.6658, 0.1698, 0.014], ["N", 0.8422, 0.5005, 0.0092], ["N", 0.9991, 0.8361, 0.0122], ["N", 0.0075, 0.3258, 0.0137], ["Ga", 0.1638, 0.6659, 0.0548], ["Ga", 0.3337, 0.9982, 0.0544], ["Ga", 0.1644, 0.1666, 0.0545], ["Ga", 0.3331, 0.4993, 0.0558], ["Ga", 0.5023, 0.8357, 0.0548], ["Ga", 0.5027, 0.3353, 0.0547], ["Ga", 0.6666, 0.6648, 0.0525], ["Ga", 0.8346, 0.9999, 0.0543], ["Ga", 0.6661, 0.1678, 0.054], ["Ga", 0.8351, 0.5007, 0.0515], ["Ga", 0.9988, 0.8335, 0.0527], ["Ga", 0.0016, 0.3333, 0.054], ["N", 0.0, 0.5, 0.0672], ["N", 0.1667, 0.8333, 0.0672], ["N", 0.0, 0.0, 0.0672], ["N", 0.1667, 0.3333, 0.0672], ["N", 0.3333, 0.6667, 0.0672], ["N", 0.3333, 0.1667, 0.0672], ["N", 0.5, 0.5, 0.0672], ["N", 0.6667, 0.8333, 0.0672], ["N", 0.5, 0.0, 0.0672], ["N", 0.6667, 0.3333, 0.0672], ["N", 0.8333, 0.6667, 0.0672], ["N", 0.8333, 0.1667, 0.0672], ["Ga", 0.0, 0.5, 0.1079], ["Ga", 0.1667, 0.8333, 0.1079], ["Ga", 0.0, 0.0, 0.1079], ["Ga", 0.1667, 0.3333, 0.1079], ["Ga", 0.3333, 0.6667, 0.1079], ["Ga", 0.3333, 0.1667, 0.1079], ["Ga", 0.5, 0.5, 0.1079], ["Ga", 0.6667, 0.8333, 0.1079], ["Ga", 0.5, 0.0, 0.1079], ["Ga", 0.6667, 0.3333, 0.1079], ["Ga", 0.8333, 0.6667, 0.1079], ["Ga", 0.8333, 0.1667, 0.1079], ["N", 0.1667, 0.6667, 0.1211], ["N", 0.3333, 1.0, 0.1211], ["N", 0.1667, 0.1667, 0.1211], ["N", 0.3333, 0.5, 0.1211], ["N", 0.5, 0.8333, 0.1211], ["N", 0.5, 0.3333, 0.1211], ["N", 0.6667, 0.6667, 0.1211], ["N", 0.8333, 1.0, 0.1211], ["N", 0.6667, 0.1667, 0.1211], ["N", 0.8333, 0.5, 0.1211], ["N", 0.0, 0.8333, 0.1211], ["N", 1.0, 0.3333, 0.1211], ["Ga", 0.1667, 0.6667, 0.1618], ["Ga", 0.3333, 1.0, 0.1618], ["Ga", 0.1667, 0.1667, 0.1618], ["Ga", 0.3333, 0.5, 0.1618], ["Ga", 0.5, 0.8333, 0.1618], ["Ga", 0.5, 0.3333, 0.1618], ["Ga", 0.6667, 0.6667, 0.1618], ["Ga", 0.8333, 1.0, 0.1618], ["Ga", 0.6667, 0.1667, 0.1618], ["Ga", 0.8333, 0.5, 0.1618], ["Ga", 0.0, 0.8333, 0.1618], ["Ga", 1.0, 0.3333, 0.1618], ["N", 0.0, 0.5, 0.1751], ["N", 0.1667, 0.8333, 0.1751], ["N", 0.0, 0.0, 0.1751], ["N", 0.1667, 0.3333, 0.1751], ["N", 0.3333, 0.6667, 0.1751], ["N", 0.3333, 0.1667, 0.1751], ["N", 0.5, 0.5, 0.1751], ["N", 0.6667, 0.8333, 0.1751], ["N", 0.5, 0.0, 0.1751], ["N", 0.6667, 0.3333, 0.1751], ["N", 0.8333, 0.6667, 0.1751], ["N", 0.8333, 0.1667, 0.1751], ["Ga", 0.0, 0.5, 0.2157], ["Ga", 0.1667, 0.8333, 0.2157], ["Ga", 0.0, 0.0, 0.2157], ["Ga", 0.1667, 0.3333, 0.2157], ["Ga", 0.3333, 0.6667, 0.2157], ["Ga", 0.3333, 0.1667, 0.2157], ["Ga", 0.5, 0.5, 0.2157], ["Ga", 0.6667, 0.8333, 0.2157], ["Ga", 0.5, 0.0, 0.2157], ["Ga", 0.6667, 0.3333, 0.2157], ["Ga", 0.8333, 0.6667, 0.2157], ["Ga", 0.8333, 0.1667, 0.2157], ["N", 0.1667, 0.6667, 0.229], ["N", 0.3333, 1.0, 0.229], ["N", 0.1667, 0.1667, 0.229], ["N", 0.3333, 0.5, 0.229], ["N", 0.5, 0.8333, 0.229], ["N", 0.5, 0.3333, 0.229], ["N", 0.6667, 0.6667, 0.229], ["N", 0.8333, 1.0, 0.229], ["N", 0.6667, 0.1667, 0.229], ["N", 0.8333, 0.5, 0.229], ["N", 0.0, 0.8333, 0.229], ["N", 1.0, 0.3333, 0.229], ["H", 0.3333, 1.0, 0.2502], ["H", 0.1667, 0.1667, 0.2502], ["H", 0.3333, 0.5, 0.2502], ["H", 0.5, 0.8333, 0.2502], ["H", 0.6667, 0.6667, 0.2502], ["H", 0.6667, 0.1667, 0.2502], ["H", 0.8333, 0.5, 0.2502], ["H", 0.0, 0.8333, 0.2502], ["H", 1.0, 0.3333, 0.2502], ["Ca", 0.4688, 0.0001, 0.7637], ["O", 0.2203, 0.0183, 0.7196], ["Ca", 0.703, 0.2578, 0.9232], ["O", 0.6812, 0.1787, 0.8523], ["Si", 0.0209, 0.9978, 0.6569], ["Si", 0.3523, 0.5277, 0.6336], ["O", 0.8431, 0.7611, 0.7113], ["Si", 0.8192, 0.322, 0.8443], ["O", 0.7891, 0.4494, 0.847], ["O", 0.8007, 0.151, 0.9657], ["O", 0.4488, 0.992, 0.8897], ["Si", 0.7636, 0.7975, 0.6889], ["O", 0.6358, 0.8202, 0.7013], ["O", 0.8516, 0.7002, 0.9572], ["O", 0.8427, 0.4645, 0.9077], ["Ca", 0.6807, 0.9954, 0.8737], ["O", 0.8647, 0.3192, 0.8111], ["O", 0.2416, 0.1807, 0.7843], ["O", 0.0556, 0.6238, 0.6931], ["O", 0.2151, 0.9176, 0.7715], ["O", 0.8597, 0.9581, 0.8524], ["O", 0.0089, 0.011, 0.6234], ["Ca", 0.8763, 0.1662, 0.6696], ["O", 0.4437, 0.8743, 0.7201], ["Ca", 0.6406, 0.8569, 0.8057], ["O", 0.5328, 0.2597, 0.8983], ["O", 0.0761, 0.8931, 0.6649], ["O", 0.4709, 0.9469, 0.6181], ["Si", 0.845, 0.0387, 0.7521], ["O", 0.9454, 0.3441, 0.7086], ["Ca", 0.1632, 0.6817, 0.778], ["Si", 0.6023, 0.9454, 0.7097], ["Ca", 0.3374, 0.8454, 0.9258], ["O", 0.5267, 0.8282, 0.848], ["O", 0.8581, 0.9371, 0.6697], ["O", 0.3359, 0.298, 0.7159], ["Ca", 0.6698, 0.4875, 0.8858], ["O", 0.6176, 0.3126, 0.961], ["O", 0.4494, 0.7234, 0.9191], ["Ca", 0.9783, 0.5944, 0.941], ["O", 0.9686, 0.0794, 0.7303], ["O", 0.9009, 0.1792, 0.773], ["O", 0.344, 0.6632, 0.6195], ["O", 0.9761, 0.6997, 0.7988], ["Ca", 0.1107, 0.2847, 0.7985], ["Si", 0.6757, 0.0039, 0.9515], ["O", 0.957, 0.352, 0.8629], ["O", 0.0796, 0.4657, 0.963], ["O", 0.6801, 0.6697, 0.6656], ["O", 0.1922, 0.5242, 0.7232], ["O", 0.9549, 0.7803, 0.8528], ["O", 0.9873, 0.5536, 0.746], ["O", 0.1426, 0.2871, 0.8437], ["O", 0.9587, 0.4867, 0.621], ["O", 0.8393, 0.2072, 0.6219], ["Ca", 0.8209, 0.5015, 0.7807], ["O", 0.793, 0.649, 0.6201], ["O", 0.332, 0.3857, 0.9708], ["O", 0.6528, 0.0662, 0.6866], ["O", 0.5088, 0.5457, 0.6211], ["Si", 0.0533, 0.7943, 0.8252], ["O", 0.4382, 0.5596, 0.7525], ["O", 0.527, 0.9923, 0.9604], ["Ca", 0.3211, 0.2706, 0.6584], ["Si", 0.0999, 0.3429, 0.871], ["Si", 0.7762, 0.2056, 0.7858], ["Si", 0.2488, 0.042, 0.7935], ["Si", 0.8121, 0.7954, 0.8546], ["O", 0.6768, 0.3212, 0.6177], ["O", 0.1129, 0.7442, 0.9096], ["Ca", 0.7131, 0.2641, 0.7151], ["Si", 0.0419, 0.5127, 0.7172], ["Si", 0.6723, 0.6787, 0.6322], ["O", 0.3718, 0.1746, 0.6231], ["O", 0.4127, 0.7684, 0.7796], ["O", 0.0685, 0.2266, 0.8951], ["O", 0.6502, 0.0598, 0.796], ["O", 0.7894, 0.3264, 0.6638], ["O", 0.0325, 0.0538, 0.9613], ["O", 0.721, 0.7074, 0.8269], ["O", 0.6046, 0.4552, 0.7975], ["O", 0.7291, 0.0437, 0.92], ["O", 0.4025, 0.0848, 0.8058], ["Ca", 0.1104, 0.0817, 0.8594], ["O", 0.6746, 0.8145, 0.62], ["Ca", 0.0101, 0.899, 0.7418], ["Si", 0.8206, 0.342, 0.6314], ["O", 0.2342, 0.3838, 0.6197], ["Ca", 0.2999, 0.5105, 0.9286], ["Ca", 0.0808, 0.9033, 0.9353], ["O", 0.2874, 0.076, 0.9172], ["Ca", 0.4039, 0.6322, 0.7086], ["O", 0.8141, 0.9066, 0.7703], ["Ca", 0.4499, 0.6297, 0.8719], ["Ca", 0.6499, 0.7111, 0.9283], ["Ca", 0.3924, 0.9253, 0.8424], ["Ca", 0.5258, 0.268, 0.835], ["O", 0.2094, 0.4975, 0.8828], ["O", 0.333, 0.1109, 0.8615], ["O", 0.7269, 0.7253, 0.8829], ["O", 0.479, 0.6035, 0.8059], ["Ca", 0.4329, 0.2998, 0.9377], ["O", 0.7302, 0.2835, 0.7639], ["O", 0.5207, 0.472, 0.8482], ["Si", 0.3617, 0.1639, 0.714], ["O", 0.1665, 0.7546, 0.8364], ["Si", 0.397, 0.1063, 0.8916], ["Si", 0.3398, 0.8093, 0.6322], ["Si", 0.5823, 0.5535, 0.8194], ["Ca", 0.1278, 0.2879, 0.714], ["Ca", 0.9797, 0.1886, 0.9371], ["O", 0.7035, 0.0297, 0.737], ["O", 0.2207, 0.5049, 0.7865], ["Ca", 0.5319, 0.1317, 0.649], ["O", 0.1919, 0.7893, 0.6204], ["O", 0.3568, 0.8143, 0.6643], ["Ca", 0.9787, 0.6644, 0.6532], ["O", 0.4229, 0.1647, 0.6831], ["O", 0.6808, 0.8684, 0.9633], ["O", 0.0933, 0.1567, 0.6701], ["O", 0.4934, 0.4955, 0.9161], ["O", 0.1816, 0.8193, 0.963], ["Ca", 0.2345, 0.8563, 0.6948], ["Si", 0.3838, 0.608, 0.779], ["Ca", 0.4373, 0.3545, 0.7603], ["O", 0.3552, 0.5114, 0.666], ["O", 0.4851, 0.1949, 0.7368], ["O", 0.1251, 0.9648, 0.8184], ["Ca", 0.0249, 0.5984, 0.875]]}, "structure_after_r2scan": {"lattice_angstrom": [[9.567, 5.524, 0.0], [-9.567, 5.524, 0.0], [0.0, 0.0, 48.16]], "sites_fractional": [["Ga", 0.9971, 0.4998, 0.5829], ["Ga", 0.1688, 0.8316, 0.5834], ["Ga", 0.0015, 0.002, 0.5859], ["Ga", 0.1713, 0.3356, 0.5832], ["Ga", 0.3336, 0.6656, 0.5786], ["Ga", 0.335, 0.1664, 0.5868], ["Ga", 0.5011, 0.5021, 0.5802], ["Ga", 0.6678, 0.8354, 0.5819], ["Ga", 0.4963, 0.9965, 0.5811], ["Ga", 0.6631, 0.3318, 0.5802], ["Ga", 0.8292, 0.664, 0.5821], ["Ga", 0.8338, 0.1687, 0.5841], ["N", 0.1643, 0.6628, 0.5687], ["N", 0.3306, 0.9996, 0.5694], ["N", 0.1682, 0.1671, 0.571], ["N", 0.3352, 0.5007, 0.5679], ["N", 0.501, 0.8321, 0.568], ["N", 0.4976, 0.3343, 0.5692], ["N", 0.6666, 0.668, 0.568], ["N", 0.8358, 0.0035, 0.5706], ["N", 0.6652, 0.1627, 0.5689], ["N", 0.8325, 0.5006, 0.5684], ["N", 0.0005, 0.8328, 0.5714], ["N", 0.0027, 0.3346, 0.5704], ["Ga", 0.1653, 0.6662, 0.5284], ["Ga", 0.3326, 0.0006, 0.5292], ["Ga", 0.1673, 0.1663, 0.5301], ["Ga", 0.3332, 0.4993, 0.5278], ["Ga", 0.501, 0.8338, 0.528], ["Ga", 0.4987, 0.3325, 0.5288], ["Ga", 0.6669, 0.6669, 0.5281], ["Ga", 0.8347, 0.0013, 0.5296], ["Ga", 0.6669, 0.1656, 0.5286], ["Ga", 0.8335, 0.5006, 0.5284], ["Ga", 0.0005, 0.834, 0.5298], ["Ga", 0.0006, 0.3335, 0.5294], ["N", 0.0, 0.5, 0.5154], ["N", 0.1667, 0.8333, 0.5154], ["N", 0.0, 0.0, 0.5154], ["N", 0.1667, 0.3333, 0.5154], ["N", 0.3333, 0.6667, 0.5154], ["N", 0.3333, 0.1667, 0.5154], ["N", 0.5, 0.5, 0.5154], ["N", 0.6667, 0.8333, 0.5154], ["N", 0.5, 0.0, 0.5154], ["N", 0.6667, 0.3333, 0.5154], ["N", 0.8333, 0.6667, 0.5154], ["N", 0.8333, 0.1667, 0.5154], ["Ga", 0.0, 0.5, 0.4747], ["Ga", 0.1667, 0.8333, 0.4747], ["Ga", 0.0, 0.0, 0.4747], ["Ga", 0.1667, 0.3333, 0.4747], ["Ga", 0.3333, 0.6667, 0.4747], ["Ga", 0.3333, 0.1667, 0.4747], ["Ga", 0.5, 0.5, 0.4747], ["Ga", 0.6667, 0.8333, 0.4747], ["Ga", 0.5, 0.0, 0.4747], ["Ga", 0.6667, 0.3333, 0.4747], ["Ga", 0.8333, 0.6667, 0.4747], ["Ga", 0.8333, 0.1667, 0.4747], ["N", 0.1667, 0.6667, 0.4614], ["N", 0.3333, 1.0, 0.4614], ["N", 0.1667, 0.1667, 0.4614], ["N", 0.3333, 0.5, 0.4614], ["N", 0.5, 0.8333, 0.4614], ["N", 0.5, 0.3333, 0.4614], ["N", 0.6667, 0.6667, 0.4614], ["N", 0.8333, 1.0, 0.4614], ["N", 0.6667, 0.1667, 0.4614], ["N", 0.8333, 0.5, 0.4614], ["N", 0.0, 0.8333, 0.4614], ["N", 1.0, 0.3333, 0.4614], ["Ga", 0.1667, 0.6667, 0.4208], ["Ga", 0.3333, 1.0, 0.4208], ["Ga", 0.1667, 0.1667, 0.4208], ["Ga", 0.3333, 0.5, 0.4208], ["Ga", 0.5, 0.8333, 0.4208], ["Ga", 0.5, 0.3333, 0.4208], ["Ga", 0.6667, 0.6667, 0.4208], ["Ga", 0.8333, 1.0, 0.4208], ["Ga", 0.6667, 0.1667, 0.4208], ["Ga", 0.8333, 0.5, 0.4208], ["Ga", 0.0, 0.8333, 0.4208], ["Ga", 1.0, 0.3333, 0.4208], ["N", 0.0, 0.5, 0.4075], ["N", 0.1667, 0.8333, 0.4075], ["N", 0.0, 0.0, 0.4075], ["N", 0.1667, 0.3333, 0.4075], ["N", 0.3333, 0.6667, 0.4075], ["N", 0.3333, 0.1667, 0.4075], ["N", 0.5, 0.5, 0.4075], ["N", 0.6667, 0.8333, 0.4075], ["N", 0.5, 0.0, 0.4075], ["N", 0.6667, 0.3333, 0.4075], ["N", 0.8333, 0.6667, 0.4075], ["N", 0.8333, 0.1667, 0.4075], ["Ga", 0.0, 0.5, 0.3669], ["Ga", 0.1667, 0.8333, 0.3669], ["Ga", 0.0, 0.0, 0.3669], ["Ga", 0.1667, 0.3333, 0.3669], ["Ga", 0.3333, 0.6667, 0.3669], ["Ga", 0.3333, 0.1667, 0.3669], ["Ga", 0.5, 0.5, 0.3669], ["Ga", 0.6667, 0.8333, 0.3669], ["Ga", 0.5, 0.0, 0.3669], ["Ga", 0.6667, 0.3333, 0.3669], ["Ga", 0.8333, 0.6667, 0.3669], ["Ga", 0.8333, 0.1667, 0.3669], ["N", 0.1667, 0.6667, 0.3536], ["N", 0.3333, 1.0, 0.3536], ["N", 0.1667, 0.1667, 0.3536], ["N", 0.3333, 0.5, 0.3536], ["N", 0.5, 0.8333, 0.3536], ["N", 0.5, 0.3333, 0.3536], ["N", 0.6667, 0.6667, 0.3536], ["N", 0.8333, 1.0, 0.3536], ["N", 0.6667, 0.1667, 0.3536], ["N", 0.8333, 0.5, 0.3536], ["N", 0.0, 0.8333, 0.3536], ["N", 1.0, 0.3333, 0.3536], ["H", 0.3333, 1.0, 0.3324], ["H", 0.1667, 0.1667, 0.3324], ["H", 0.3333, 0.5, 0.3324], ["H", 0.5, 0.8333, 0.3324], ["H", 0.6667, 0.6667, 0.3324], ["H", 0.6667, 0.1667, 0.3324], ["H", 0.8333, 0.5, 0.3324], ["H", 0.0, 0.8333, 0.3324], ["H", 1.0, 0.3333, 0.3324], ["Ga", 0.0147, 0.4907, 0.9975], ["Ga", 0.1641, 0.8313, 0.9991], ["Ga", 0.002, 0.004, 0.9977], ["Ga", 0.1833, 0.3409, 0.9985], ["Ga", 0.3322, 0.6724, 0.0073], ["Ga", 0.3344, 0.1683, 0.0066], ["Ga", 0.4797, 0.4867, 0.9995], ["Ga", 0.6691, 0.8323, 0.0009], ["Ga", 0.5037, 0.0049, 0.9986], ["Ga", 0.6662, 0.3335, 0.9968], ["Ga", 0.8359, 0.6696, 0.9945], ["Ga", 0.8322, 0.1647, 0.003], ["N", 0.1635, 0.6657, 0.0144], ["N", 0.3361, 0.0003, 0.0127], ["N", 0.1683, 0.1689, 0.014], ["N", 0.3326, 0.5084, 0.0161], ["N", 0.5024, 0.8378, 0.0134], ["N", 0.5019, 0.3357, 0.0141], ["N", 0.659, 0.657, 0.0103], ["N", 0.8345, 0.9971, 0.0142], ["N", 0.6653, 0.169, 0.0139], ["N", 0.8416, 0.4999, 0.0094], ["N", 0.9988, 0.8356, 0.0123], ["N", 0.0069, 0.3255, 0.0135], ["Ga", 0.1638, 0.6659, 0.0546], ["Ga", 0.3337, 0.9984, 0.054], ["Ga", 0.1644, 0.1665, 0.0543], ["Ga", 0.3331, 0.4995, 0.0556], ["Ga", 0.5022, 0.8356, 0.0545], ["Ga", 0.5025, 0.3352, 0.0545], ["Ga", 0.6665, 0.6646, 0.0523], ["Ga", 0.8346, 0.9999, 0.054], ["Ga", 0.666, 0.1678, 0.0538], ["Ga", 0.8351, 0.5006, 0.0513], ["Ga", 0.9987, 0.8335, 0.0526], ["Ga", 0.0015, 0.3331, 0.0537], ["N", 0.0, 0.5, 0.0672], ["N", 0.1667, 0.8333, 0.0672], ["N", 0.0, 0.0, 0.0672], ["N", 0.1667, 0.3333, 0.0672], ["N", 0.3333, 0.6667, 0.0672], ["N", 0.3333, 0.1667, 0.0672], ["N", 0.5, 0.5, 0.0672], ["N", 0.6667, 0.8333, 0.0672], ["N", 0.5, 0.0, 0.0672], ["N", 0.6667, 0.3333, 0.0672], ["N", 0.8333, 0.6667, 0.0672], ["N", 0.8333, 0.1667, 0.0672], ["Ga", 0.0, 0.5, 0.1079], ["Ga", 0.1667, 0.8333, 0.1079], ["Ga", 0.0, 0.0, 0.1079], ["Ga", 0.1667, 0.3333, 0.1079], ["Ga", 0.3333, 0.6667, 0.1079], ["Ga", 0.3333, 0.1667, 0.1079], ["Ga", 0.5, 0.5, 0.1079], ["Ga", 0.6667, 0.8333, 0.1079], ["Ga", 0.5, 0.0, 0.1079], ["Ga", 0.6667, 0.3333, 0.1079], ["Ga", 0.8333, 0.6667, 0.1079], ["Ga", 0.8333, 0.1667, 0.1079], ["N", 0.1667, 0.6667, 0.1211], ["N", 0.3333, 1.0, 0.1211], ["N", 0.1667, 0.1667, 0.1211], ["N", 0.3333, 0.5, 0.1211], ["N", 0.5, 0.8333, 0.1211], ["N", 0.5, 0.3333, 0.1211], ["N", 0.6667, 0.6667, 0.1211], ["N", 0.8333, 1.0, 0.1211], ["N", 0.6667, 0.1667, 0.1211], ["N", 0.8333, 0.5, 0.1211], ["N", 0.0, 0.8333, 0.1211], ["N", 1.0, 0.3333, 0.1211], ["Ga", 0.1667, 0.6667, 0.1618], ["Ga", 0.3333, 1.0, 0.1618], ["Ga", 0.1667, 0.1667, 0.1618], ["Ga", 0.3333, 0.5, 0.1618], ["Ga", 0.5, 0.8333, 0.1618], ["Ga", 0.5, 0.3333, 0.1618], ["Ga", 0.6667, 0.6667, 0.1618], ["Ga", 0.8333, 1.0, 0.1618], ["Ga", 0.6667, 0.1667, 0.1618], ["Ga", 0.8333, 0.5, 0.1618], ["Ga", 0.0, 0.8333, 0.1618], ["Ga", 1.0, 0.3333, 0.1618], ["N", 0.0, 0.5, 0.1751], ["N", 0.1667, 0.8333, 0.1751], ["N", 0.0, 0.0, 0.1751], ["N", 0.1667, 0.3333, 0.1751], ["N", 0.3333, 0.6667, 0.1751], ["N", 0.3333, 0.1667, 0.1751], ["N", 0.5, 0.5, 0.1751], ["N", 0.6667, 0.8333, 0.1751], ["N", 0.5, 0.0, 0.1751], ["N", 0.6667, 0.3333, 0.1751], ["N", 0.8333, 0.6667, 0.1751], ["N", 0.8333, 0.1667, 0.1751], ["Ga", 0.0, 0.5, 0.2157], ["Ga", 0.1667, 0.8333, 0.2157], ["Ga", 0.0, 0.0, 0.2157], ["Ga", 0.1667, 0.3333, 0.2157], ["Ga", 0.3333, 0.6667, 0.2157], ["Ga", 0.3333, 0.1667, 0.2157], ["Ga", 0.5, 0.5, 0.2157], ["Ga", 0.6667, 0.8333, 0.2157], ["Ga", 0.5, 0.0, 0.2157], ["Ga", 0.6667, 0.3333, 0.2157], ["Ga", 0.8333, 0.6667, 0.2157], ["Ga", 0.8333, 0.1667, 0.2157], ["N", 0.1667, 0.6667, 0.229], ["N", 0.3333, 1.0, 0.229], ["N", 0.1667, 0.1667, 0.229], ["N", 0.3333, 0.5, 0.229], ["N", 0.5, 0.8333, 0.229], ["N", 0.5, 0.3333, 0.229], ["N", 0.6667, 0.6667, 0.229], ["N", 0.8333, 1.0, 0.229], ["N", 0.6667, 0.1667, 0.229], ["N", 0.8333, 0.5, 0.229], ["N", 0.0, 0.8333, 0.229], ["N", 1.0, 0.3333, 0.229], ["H", 0.3333, 1.0, 0.2502], ["H", 0.1667, 0.1667, 0.2502], ["H", 0.3333, 0.5, 0.2502], ["H", 0.5, 0.8333, 0.2502], ["H", 0.6667, 0.6667, 0.2502], ["H", 0.6667, 0.1667, 0.2502], ["H", 0.8333, 0.5, 0.2502], ["H", 0.0, 0.8333, 0.2502], ["H", 1.0, 0.3333, 0.2502], ["Ca", 0.4585, 0.9979, 0.764], ["O", 0.2061, 0.0174, 0.719], ["Ca", 0.7002, 0.2551, 0.9225], ["O", 0.6735, 0.1743, 0.8529], ["Si", 0.0087, 0.9974, 0.6568], ["Si", 0.3466, 0.5291, 0.6339], ["O", 0.8289, 0.7603, 0.7109], ["Si", 0.813, 0.316, 0.8449], ["O", 0.7844, 0.4448, 0.8463], ["O", 0.799, 0.1471, 0.9654], ["O", 0.4467, 0.9893, 0.8896], ["Si", 0.7508, 0.7981, 0.6886], ["O", 0.622, 0.8201, 0.7006], ["O", 0.8488, 0.6968, 0.9573], ["O", 0.8393, 0.4625, 0.9075], ["Ca", 0.6737, 0.9901, 0.8734], ["O", 0.8594, 0.3076, 0.812], ["O", 0.2251, 0.1741, 0.7836], ["O", 0.044, 0.6211, 0.6926], ["O", 0.2057, 0.915, 0.7709], ["O", 0.8549, 0.9554, 0.8526], ["O", 0.001, 0.0132, 0.6232], ["Ca", 0.8646, 0.1659, 0.6713], ["O", 0.4274, 0.8694, 0.7202], ["Ca", 0.6287, 0.8486, 0.8047], ["O", 0.5294, 0.2571, 0.8983], ["O", 0.0621, 0.891, 0.6646], ["O", 0.4656, 0.949, 0.6183], ["Si", 0.8283, 0.0339, 0.7512], ["O", 0.9335, 0.3413, 0.7089], ["Ca", 0.1532, 0.6775, 0.7749], ["Si", 0.5856, 0.9431, 0.7095], ["Ca", 0.3329, 0.8426, 0.9252], ["O", 0.5208, 0.8239, 0.8476], ["O", 0.8451, 0.9363, 0.6691], ["O", 0.3248, 0.2975, 0.7161], ["Ca", 0.6663, 0.4852, 0.8854], ["O", 0.6164, 0.3118, 0.9609], ["O", 0.4443, 0.7195, 0.9192], ["Ca", 0.9748, 0.5913, 0.9406], ["O", 0.9487, 0.0742, 0.7287], ["O", 0.8862, 0.1732, 0.7723], ["O", 0.3399, 0.6655, 0.6197], ["O", 0.9772, 0.6939, 0.7995], ["Ca", 0.094, 0.2803, 0.7987], ["Si", 0.6725, 0.0003, 0.9512], ["O", 0.9497, 0.346, 0.8638], ["O", 0.0798, 0.4693, 0.9631], ["O", 0.6691, 0.6696, 0.6654], ["O", 0.1785, 0.526, 0.7241], ["O", 0.9452, 0.7736, 0.8526], ["O", 0.9669, 0.5491, 0.7452], ["O", 0.1356, 0.2837, 0.8435], ["O", 0.9538, 0.4868, 0.6208], ["O", 0.8349, 0.2068, 0.6221], ["Ca", 0.8126, 0.497, 0.7826], ["O", 0.7862, 0.6489, 0.6201], ["O", 0.3323, 0.3835, 0.9709], ["O", 0.6378, 0.0671, 0.687], ["O", 0.5025, 0.5465, 0.621], ["Si", 0.0499, 0.7909, 0.8258], ["O", 0.4223, 0.5509, 0.7535], ["O", 0.5248, 0.9905, 0.9601], ["Ca", 0.309, 0.2697, 0.6587], ["Si", 0.0949, 0.3398, 0.8709], ["Si", 0.7636, 0.1977, 0.7868], ["Si", 0.2375, 0.0384, 0.793], ["Si", 0.8046, 0.7919, 0.8543], ["O", 0.6721, 0.3202, 0.6176], ["O", 0.1084, 0.7421, 0.9093], ["Ca", 0.7023, 0.2638, 0.7173], ["Si", 0.027, 0.5105, 0.7171], ["Si", 0.6653, 0.679, 0.6321], ["O", 0.365, 0.1762, 0.6232], ["O", 0.4025, 0.7629, 0.7797], ["O", 0.0689, 0.226, 0.8953], ["O", 0.6375, 0.052, 0.797], ["O", 0.784, 0.3277, 0.6637], ["O", 0.0312, 0.0494, 0.9612], ["O", 0.711, 0.704, 0.8267], ["O", 0.5947, 0.4513, 0.7978], ["O", 0.7264, 0.0384, 0.9197], ["O", 0.3927, 0.0855, 0.8051], ["Ca", 0.1067, 0.0794, 0.859], ["O", 0.6687, 0.8147, 0.6196], ["Ca", 0.9961, 0.8979, 0.7413], ["Si", 0.816, 0.3415, 0.6315], ["O", 0.2284, 0.3859, 0.6198], ["Ca", 0.2948, 0.5053, 0.9278], ["Ca", 0.0783, 0.9, 0.9345], ["O", 0.2861, 0.0719, 0.9174], ["Ca", 0.3922, 0.6276, 0.71], ["O", 0.7987, 0.9014, 0.7691], ["Ca", 0.4442, 0.6264, 0.8713], ["Ca", 0.6443, 0.7066, 0.9279], ["Ca", 0.3918, 0.926, 0.8414], ["Ca", 0.5198, 0.2653, 0.8347], ["O", 0.2037, 0.4956, 0.8823], ["O", 0.3292, 0.108, 0.8616], ["O", 0.7195, 0.7218, 0.8827], ["O", 0.4658, 0.5966, 0.8068], ["Ca", 0.4306, 0.2974, 0.9371], ["O", 0.7148, 0.2778, 0.7661], ["O", 0.5135, 0.4676, 0.8486], ["Si", 0.349, 0.1624, 0.714], ["O", 0.1646, 0.7578, 0.8387], ["Si", 0.3943, 0.103, 0.8914], ["Si", 0.3341, 0.8113, 0.6324], ["Si", 0.572, 0.5491, 0.8198], ["Ca", 0.1157, 0.2866, 0.7157], ["Ca", 0.9736, 0.1783, 0.9361], ["O", 0.6857, 0.0264, 0.737], ["O", 0.2065, 0.5015, 0.7874], ["Ca", 0.5244, 0.134, 0.6497], ["O", 0.1864, 0.7901, 0.6202], ["O", 0.3489, 0.8167, 0.6645], ["Ca", 0.9686, 0.6627, 0.6534], ["O", 0.4097, 0.164, 0.683], ["O", 0.677, 0.8647, 0.9631], ["O", 0.0814, 0.1556, 0.6702], ["O", 0.4889, 0.4923, 0.9157], ["O", 0.1794, 0.8176, 0.9629], ["Ca", 0.2234, 0.8556, 0.6949], ["Si", 0.37, 0.6013, 0.78], ["Ca", 0.4274, 0.3491, 0.7609], ["O", 0.3482, 0.5127, 0.6662], ["O", 0.4719, 0.1905, 0.7367], ["O", 0.1171, 0.9603, 0.8184], ["Ca", 0.024, 0.596, 0.8748]]}, "definitions": "The barrier for holes is the channel's valence edge less the insulator's, and that for electrons is the insulator's conduction edge less the channel's. By our own rule, the glass's valence edge passes over one filled level for every 20 anions, which in oxides usually puts it 0.2 to 0.7 eV under the highest, and with nitrogen can put it further. Its conduction edge passes over up to as many empty levels that are spread over fewer than ten atoms.", "run_times": ["r²SCAN and HSE06 on the channel's crystal (4 atoms): 11 s on 16 vCPUs (Intel Xeon).", "melt, quench and vibrations of the glass with PET-MAD, 6 runs (113 atoms): 1,828 to 2,548 s each on 4 vCPUs (AMD EPYC).", "r²SCAN relaxation of the glass in the DFT code, 6 runs (113 atoms): 233 to 663 s each on 16 vCPUs (AMD EPYC, Intel Xeon).", "levels of the glass in the DFT code, once with HSE06 and twice with dielectric-dependent PBE0, 6 runs (113 atoms): 206 to 513 s each on 16 vCPUs (AMD EPYC, Intel Xeon).", "melt and quench of the insulator on the channel with PET-MAD, 10 runs (297 atoms): 826 to 1,990 s each on 16 vCPUs (AMD EPYC, Intel Xeon).", "r²SCAN relaxation of the stack in the DFT code, 10 runs (387 atoms): 422 to 897 s each on 16 vCPUs (Intel Xeon)."]}